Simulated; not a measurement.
{"defect": "a vacancy of O", "passivant": "H", "place": "0.6 Å into the amorphous ZrO₂ from interface 1, amorphous ZrO₂ under amorphous Al₂O₃", "stack": "amorphous ZrO₂ on amorphous Al₂O₃", "series": ["the passivants of one O vacancy (at O210, a vacancy of O) in a stack of amorphous ZrO₂ on amorphous Al₂O₃, by the passivant", "H at the O vacancy of amorphous ZrO₂ in a stack of amorphous ZrO₂ on amorphous Al₂O₃, by its depth at interface 1, amorphous ZrO₂ under amorphous Al₂O₃"], "model": "The clean cell has 250 atoms and is 11.0 × 11.0 Å in the plane. It repeats 12 Å of amorphous ZrO₂ and 11 Å of amorphous Al₂O₃, with no vacuum. The periodic stack has 12 Å of amorphous ZrO₂ and 11 Å of amorphous Al₂O₃, with two abrupt interfaces and no hydrogen. Both glasses were melted and quenched together, with walls to keep their cations from mixing, on the learned potential NEP89, and then annealed on the learned potential PET-MAD, while a restraint kept the layers from polarising along the normal. This one was chosen from 8 that r²SCAN relaxed, by their energies, gaps, built-in fields and odd coordinations. It was made with Hf, of which Zr then replaced all. r²SCAN aged it by keeping whichever of 294 local disturbances lowered it, and relaxed its atoms and its period at a fixed area. The glass rearranged a little on that replacement, with atoms moving by up to 1.3 Å. It is one model of many possible local structures.", "method": "Plane-wave PAW DFT in our DFT code, with waves that fade out about a cutoff of 510 eV and end at 561, the one k-point (¼, ¼, ¼) and 0.01 eV of Gaussian smearing. The meta-GGA r²SCAN and the screened hybrid HSE06 each relaxed all the atoms, at a fixed lattice. The learned potential PET-MAD, which knows no charge, relaxed 34 starts of the bare defect and 44 with the passivant, and proposed their forms. Rough neutral single points, and then the relaxed states' orbitals, suggested which charges could be stable with the Fermi level between about -0.2 and 5.4 eV on HSE06's scale below. No charge past ±4 was tried, nor past ±2 in a cell that differs from the clean one only by an O atom or an added H. r²SCAN relaxed the likeliest forms, and any that were built by rule, with the charge +2, +1, 0, −1 or −2 when bare and +4, +3, +2, +1, 0 or −1 with the passivant. In each charge that the bare defect or the passivated one held, it also relaxed any new form among the lowest two that another learned potential found from those forms and 32 or more distortions. For the bare and the passivated defect that search had two rounds, whose starts and forms are counted together, repeats included. The second had more and other distortions, and handed up to twice as many forms to r²SCAN. HSE06 relaxed the lowest of them, and further starts. Each charge's lowest state was then solved again with a free spin and a search for lower electronic states. A charge counts only if it stays at the defect, and its periodic images are removed by this study's own solution of Komsa and Pasquarello's model for layered dielectrics. The single points are only of the charges that HSE06 holds. So small a cell can't show a shallow level. A layer's band edges are calculated apart, in the same functional on a k-mesh, and lined up by the potential at its inner atoms. They are the bulk material's, and lack a thin layer's confinement, though a monolayer's are those of the lone sheet. A crystal's have r²SCAN's shift from spin–orbit coupling, which nothing else has, and a glass's lie in the tails of its bands. No energy has vibrations or temperature.", "known_errors": "Against 10 measured activation energies of H₂'s reaction with dangling bonds and of the H's loss, with zero-point terms, HSE06 was 0.35 eV off on average (16% of their size). That missed our marks, but beat predicting no change between like cases. The others' mean misses were: HISS 0.36 eV (17%), r²SCAN 0.39 eV (18%). At the Si and Ge of a channel, its barriers counted from H₂ in the gas were on average 0.33 eV too low (21%), and its energies to free an H atom 0.48 eV too high (18%). Some of the measured barriers count from H₂ dissolved in the oxide, which could move that first error by 0.1 eV (6%) either way. Those are all in Si, SiGe, SiC or SiO₂, and no other material's, passivant's or step's energy was checked. r²SCAN's anharmonic X–H stretches were on average 2.6% from 12 measured ones, some of them on free surfaces. That failed our check, as it did no better between like cases than predicting no change. Against 10 measured levels of dangling bonds at Si and SiC under SiO₂, HSE06 was 0.58 eV off on average (28% of the gap). That failed our check, as it did no better between like cases than predicting no change. On Si its +1/0 levels were on average 0.31 eV too low (28%), and its 0/−1 levels 0.13 eV too high (12%). On SiC those of a C adatom over a second-layer C, which may not be the measured centre, were 2.01 eV too high (62%). Against 46 measured levels of main-group defects in bulk crystals, placed in the middle of such stacks' channels, HSE06 gave a value for 43, and was 0.13 eV off on average (7% of the gap). That missed our marks, but beat predicting no change between like cases. Against 24 measured levels of transition metals placed likewise, HSE06 was 0.18 eV off on average (13% of the gap). That passed our check. Against 9 measured levels in insulators, which are less surely assigned, HSE06 gave a value for 7, and was 0.54 eV off on average (8% of the insulator's calculated gap), mostly too low. That missed our marks, but beat predicting no change between like cases. Against 36 measured valence offsets at insulators, HSE06 was 0.73 eV off on average (36% of their size), mostly too low. That missed our marks, but beat predicting no change between like cases. HSE06's isotropic hyperfine couplings were a median of 22% from 9 measured ones. That missed our marks, but beat predicting no change between like cases. A 4×4 k-mesh moved r²SCAN's formation energies of seven defects by up to 0.03 eV (about 1%) in a stack on Si that is 12 Å wide, and a Si vacancy's by 0.18 eV (about 5%) in one of 11 Å. The search for forms had one round unless the method says two, and it can miss a lower one, above all in a glass. After one round, a harder search put some charge over 0.1 eV lower in r²SCAN in 18 of 70 random defects, by 0.55 eV on average (19% of those formation energies) and up to 1.3. After two, a third round did so in 8 of 50 others, by 0.47 eV on average (23% of those formation energies) and up to 1.0. A state with fewer than two unpaired electrons had our DFT code's light search for lower electronic states, and its standard one lowered none of 180 such states. In 139 defects, VASP's r²SCAN levels on the same structures differed by 0.02 eV on average (0.8% of the first layer's HSE06 gap). In 73 cases drawn at random, a wider search from another seed found a passivated form over 0.1 eV lower in r²SCAN for 21, by up to 3.44 eV (74% of its binding energy). In 69 cases, VASP's r²SCAN binding energy on the same structures differed by 0.03 eV on average (0.5%).", "notes": ["In HSE06's charge +3 the passivant has left the vacancy's neighbours, and bonds only to O50. The vacancy has itself moved or spread, so that charge's energies and levels include a rearrangement, which the bare defect's may lack. ", "In HSE06's charge +2 the passivant has left the vacancy's neighbours, and bonds only to O50. The vacancy has itself moved or spread, so that charge's energies and levels include a rearrangement, which the bare defect's may lack. ", "The lone interstitial: In HSE06's charge +1 it brings the new bonds Zr9–O237 and O90–H251. In HSE06's charge −1 it brings the new bonds Zr5–H251, Zr6–H251, Zr19–O234 and O109–Al170.", "Bare: No vacancy was annealed. An ionic glass can close up around an ionised one, so charge +2 may reach lower forms, which would raise its levels. In two bulk cells of amorphous IGZO, anneals gained 0.5 to 0.9 eV, though much of that may have been the glass's own ageing.", "Bare: A level within about 1 eV of an edge of amorphous ZrO₂ may be that of a carrier which the glass traps by itself, beside the defect.", "With the passivant: In r²SCAN charge +3 lies 1.10 eV lower, by its relaxation alone, once the defect has moved to a site nearby, which isn't counted here.", "With the passivant: In r²SCAN charge +1 lies 0.67 eV lower, by its relaxation alone, once the defect has moved to a site nearby, which isn't counted here.", "With the passivant: In HSE06 these atoms have left their sites in the clean stack, by up to 1.6 Å: in charge +3 and +2, O50. The energies and levels of such a charge include that rearrangement.", "With the passivant: In charge +2 the atoms ended in different forms in HSE06 and r²SCAN, so part of their difference is one of structure.", "With the passivant: A level within about 1 eV of an edge of amorphous ZrO₂ may be that of a carrier which the glass traps by itself, beside the defect.", "With the passivant: In charge +3 it lies 2.0 Å into the amorphous ZrO₂ from interface 1, amorphous ZrO₂ under amorphous Al₂O₃.", "With the passivant: In charge +2 it lies 2.1 Å into the amorphous ZrO₂ from interface 1, amorphous ZrO₂ under amorphous Al₂O₃.", "Bare: In a separate study of the same states, a cell of twice the area moved HSE06's level +2/+1 by +1.11 eV (22% of the gap). So the levels aren't converged to better than that."], "conventions": "Edges, levels and orbitals count from each functional's own valence edge of amorphous ZrO₂, where that layer comes nearest to the bare defect, though a lone interstitial inside that layer counts from the edge at its own place. A built-in field makes that edge vary with depth, which moves any energy that changes the charge. A binding energy is what it takes to remove the passivant, and a reaction energy is negative where passivation gives energy off. An energy at an edge or at mid-gap has the Fermi level there in amorphous ZrO₂, and each defect in its lowest held charge. Atoms keep their numbers in the clean stack, added ones follow those, and z runs across the layers. Each near atom is at its periodic image nearest the defect, so a bond may cross the cell's edge. An IAO charge is an atom's charge in our DFT code's intrinsic atomic orbitals.", "band_edges_eV": {"HSE06": {"amorphous ZrO₂": {"valence": 0.0, "conduction": 5.06}, "amorphous Al₂O₃": {"valence": -0.05, "conduction": 5.39}}, "HISS": {"amorphous ZrO₂": {"valence": 0.0, "conduction": 5.85}, "amorphous Al₂O₃": {"valence": -0.12, "conduction": 6.39}}, "TASK": {"amorphous ZrO₂": {"valence": 0.0, "conduction": 4.67}, "amorphous Al₂O₃": {"valence": 0.02, "conduction": 6.14}}, "r²SCAN": {"amorphous ZrO₂": {"valence": 0.0, "conduction": 3.99}, "amorphous Al₂O₃": {"valence": 0.04, "conduction": 4.41}}}, "binding_energy_eV": {"against a free H atom": {"with both in charge +2": {"HISS": 1.22, "r²SCAN": 1.21}, "with both in charge +1": {"HSE06": 3.19, "HISS": 3.27, "r²SCAN": 3.27}, "with both in charge 0": {"HSE06": 2.72, "HISS": 2.78, "r²SCAN": 2.85}, "at the valence edge": {"HSE06": 5.16, "HISS": 5.81, "r²SCAN": 4.3}, "at mid-gap": {"HSE06": 2.63, "HISS": 2.88, "r²SCAN": 2.31}, "at the conduction edge": {"HSE06": 3.05, "HISS": 3.21, "r²SCAN": 2.85}}, "against interstitial H, as found at one place 5.8 Å into the amorphous ZrO₂": {"at the valence edge, where HSE06 gives that the charge +1": {"r²SCAN": -0.8}, "at mid-gap, where HSE06 gives that the charge +1": {"r²SCAN": -0.8}, "at the conduction edge, where HSE06 gives that the charge −1": {"HSE06": 0.09, "r²SCAN": 0.04}}}, "effect on the gap of amorphous ZrO₂": {"bare, it has a deep level in the gap; with the passivant, it has a deep level in the gap, but in charge +3 the passivant has left the vacancy": ["HSE06", "HISS", "TASK", "r²SCAN"]}, "lowest_held_charges_as_the_Fermi_level_rises_through_that_gap": {"bare": {"HSE06": ["+2", "+1", "0"], "HISS": ["+2", "+1", "0"], "TASK": ["+2", "0"], "r²SCAN": ["+2", "+1", "0"]}, "passivated": {"HSE06": ["+3", "+1", "0", "−1"], "HISS": ["+3", "+1", "0", "−1"], "TASK": ["+3", "+1", "0", "−1"], "r²SCAN": ["+3", "+1", "0"]}}, "charge_transition_levels_eV": {"bare": {"+1/0": {"HSE06": 4.02, "HISS": 4.66, "TASK": 3.56, "r²SCAN": 3.28}}, "passivated": {"+3/+2, which are never the lowest together in HSE06": {"HSE06": 4.02, "HISS": 4.59, "TASK": 3.57, "r²SCAN": 3.09}, "+3/+1": {"HSE06": 2.99, "HISS": 3.56, "TASK": 2.26, "r²SCAN": 2.13}, "+2/+1, which are never the lowest together in HSE06": {"HSE06": 1.95, "HISS": 2.54, "TASK": 0.96, "r²SCAN": 1.16}, "+1/0": {"HSE06": 4.49, "HISS": 5.14, "TASK": 3.94, "r²SCAN": 3.7}, "0/−1": {"HSE06": 4.73, "HISS": 5.43, "TASK": 4.46, "r²SCAN": 4.01}}}, "agreement_of_the_functionals": {"spread_of_the_binding_energy_at_mid-gap": "0.57 eV, or 22% of HSE06's binding energy", "all_give_the_reaction_with_the_elements_one_sign": false}, "bare_at_mid-gap_in_HSE06": [{"charge": "+2", "net_spin_moment_mu_B": 0, "atoms": [{"atom": "Zr2", "bonds_angstrom": {"O48": 1.98, "O226": 2.006, "O221": 2.077, "O247": 2.085, "O50": 2.139}, "iao_charge": 1.66, "iao_charge_in_the_clean_stack": 1.62}, {"atom": "Zr17", "bonds_angstrom": {"O197": 2.037, "O50": 2.07, "O201": 2.106, "O85": 2.116, "O93": 2.16, "O81": 2.286}, "iao_charge": 1.7, "iao_charge_in_the_clean_stack": 1.7}, {"atom": "Zr12", "bonds_angstrom": {"O53": 2.035, "O104": 2.092, "O64": 2.115, "O93": 2.132, "O54": 2.146, "O48": 2.159}, "iao_charge": 1.63, "iao_charge_in_the_clean_stack": 1.6}, {"atom": "Zr4", "bonds_angstrom": {"O77": 2.049, "O250": 2.119, "O54": 2.133, "O41": 2.134, "O114": 2.161, "O246": 2.261, "O234": 2.51}, "iao_charge": 1.61, "iao_charge_in_the_clean_stack": 1.61}, {"atom": "O53", "bonds_angstrom": {"Zr27": 2.001, "Zr12": 2.035}, "bond_angles_degrees": [123.4], "iao_charge": -0.79, "iao_charge_in_the_clean_stack": -0.8}, {"atom": "Zr7", "bonds_angstrom": {"O102": 2.044, "O249": 2.055, "O84": 2.076, "O207": 2.115, "O109": 2.177, "O193": 2.236, "O114": 2.718}, "iao_charge": 1.56, "iao_charge_in_the_clean_stack": 1.57}, {"atom": "O52", "bonds_angstrom": {"Zr9": 2.098, "Zr5": 2.12, "Zr36": 2.343, "Zr16": 2.344}, "bond_angles_degrees": [93.5, 98.6, 103.5, 104.8, 122.1, 136.4], "iao_charge": -0.81, "iao_charge_in_the_clean_stack": -0.8}, {"atom": "Zr16", "bonds_angstrom": {"O175": 1.977, "O70": 2.056, "O84": 2.091, "O72": 2.164, "O59": 2.205, "O52": 2.344}, "iao_charge": 1.63, "iao_charge_in_the_clean_stack": 1.61}], "distances_across_the_defect_angstrom": {"Zr2–Zr12": 3.68, "Zr2–Zr17": 3.77, "Zr17–Zr12": 3.96}, "new_bonds_angstrom": {"Zr4–O234": 2.51, "Zr19–O215": 2.23, "Zr31–O99": 2.43, "Zr36–O52": 2.34}, "broken_bonds_angstrom": {"Zr4–O53": 3.01, "Zr7–O52": 3.53, "Zr16–O99": 2.92, "Zr20–O194": 2.9, "Zr33–O215": 2.91, "Zr36–O184": 3.23, "Zr40–O50": 3.28}, "largest_move_of_a_host_atom_angstrom": {"within 5 Å": 0.77, "beyond": 0.79}, "localised_orbitals": [{"eV": 4.69, "spin": "both", "filling": 0.0, "share_on_the_near_atoms": 0.52, "largest_shares": {"Zr2": 0.25, "Zr15": 0.1, "Zr17": 0.08, "Zr40": 0.07}}], "included_correction_for_periodic_images_eV": 0.14}], "passivated_in_HSE06": [{"charge": "+3", "net_spin_moment_mu_B": 0, "atoms": [{"atom": "H251", "bonds_angstrom": {"O50": 0.967}, "iao_charge": 0.36}, {"atom": "Zr15", "bonds_angstrom": {"O179": 1.983, "O103": 1.997, "O44": 2.001, "O221": 2.125, "O226": 2.249, "O66": 2.656}, "iao_charge": 1.63, "iao_charge_in_the_clean_stack": 1.63}, {"atom": "O50", "bonds_angstrom": {"H251": 0.967, "Zr17": 2.258, "Zr2": 2.316, "Zr12": 2.357}, "bond_angles_degrees": [88.7, 90.0, 98.3, 99.0, 128.9, 131.6], "iao_charge": -0.78, "iao_charge_in_the_clean_stack": -0.82}, {"atom": "Zr17", "bonds_angstrom": {"O197": 1.942, "O201": 1.962, "O85": 2.076, "O81": 2.192, "O50": 2.258}, "iao_charge": 1.71, "iao_charge_in_the_clean_stack": 1.7}, {"atom": "O93", "bonds_angstrom": {"Zr23": 2.061, "Zr27": 2.142, "Zr12": 2.154}, "bond_angles_degrees": [110.1, 111.3, 126.1], "iao_charge": -0.8, "iao_charge_in_the_clean_stack": -0.81}, {"atom": "Zr22", "bonds_angstrom": {"O64": 1.958, "O117": 1.974, "O41": 1.994, "O244": 2.073, "O53": 2.296}, "iao_charge": 1.65, "iao_charge_in_the_clean_stack": 1.67}, {"atom": "O82", "bonds_angstrom": {"Al131": 1.75, "Zr8": 2.107, "Zr2": 2.228}, "bond_angles_degrees": [96.5, 101.6, 145.7], "iao_charge": -0.86, "iao_charge_in_the_clean_stack": -0.86}, {"atom": "Zr36", "bonds_angstrom": {"O47": 2.059, "O51": 2.076, "O89": 2.091, "O175": 2.101, "O184": 2.108, "O75": 2.217}, "iao_charge": 1.62, "iao_charge_in_the_clean_stack": 1.62}], "new_bonds_angstrom": {"Zr2–O82": 2.23, "Zr9–O237": 2.23, "Zr12–O50": 2.36, "Zr22–O53": 2.3, "Zr40–O111": 2.62, "O50–H251": 0.97}, "broken_bonds_angstrom": {"Zr15–O50": 3.66, "Zr17–O93": 3.1, "Zr22–O82": 2.97, "Zr36–O237": 2.98, "Zr40–O50": 3.88, "O86–Al161": 2.7, "O88–Al124": 2.51, "O96–Al146": 2.52}, "largest_move_of_a_host_atom_angstrom": {"within 5 Å": 1.64, "beyond": 0.48}, "included_correction_for_periodic_images_eV": 0.38, "near_atoms_angstrom": {"O50": [-0.35, -0.64, -0.55], "H251": [-0.84, -0.98, -1.31], "Zr12": [0.83, 0.77, -2.02], "Zr17": [-2.29, -0.26, 0.54], "O48": [2.19, -0.78, -1.13], "O93": [-1.24, 1.37, -1.89], "O64": [2.07, 1.59, -0.48], "Zr2": [1.2, -2.35, -0.36], "O100": [-0.11, -1.01, 2.54], "O81": [-1.56, 1.21, 1.99], "Al172": [-0.03, 0.8, 3.03], "O221": [-0.56, -3.1, 0.55], "O196": [0.57, 2.41, 2.34], "Al148": [-0.92, 3.01, 1.5], "O85": [-3.18, -0.69, -1.29], "O117": [-0.02, 3.53, 0.04], "O104": [0.16, -0.53, -3.5], "O201": [-2.65, -1.8, 1.69], "O226": [0.26, -3.01, -2.09], "O53": [0.73, 2.84, -2.34], "Zr22": [1.88, 3.54, -0.48], "O197": [-3.83, 0.85, 0.96], "Zr27": [-1.38, 3.49, -1.65], "Zr23": [-2.79, 0.64, -3.04], "Zr15": [-1.45, -4.09, -1.11], "O82": [1.8, -4.49, -0.47], "O47": [-2.54, -1.16, -4.09], "O244": [2.69, 4.04, 1.36], "O66": [-3.87, -3.28, -0.38], "O179": [-2.08, -3.68, -2.94], "Al131": [2.94, -4.45, 0.85], "O41": [2.66, 4.43, -2.09], "O103": [-0.32, 5.41, -1.79], "Zr8": [1.52, -4.9, -2.52], "O44": [-2.62, 5.31, -0.83], "O89": [-1.91, -3.38, -5.41], "Zr36": [-3.5, -2.05, -5.69], "O175": [-3.66, -0.16, -6.6], "O51": [-4.34, -3.82, -5.01], "O184": [-2.42, -2.09, -7.5], "O75": [-5.17, -2.22, -7.13]}}, {"charge": "+2", "net_spin_moment_mu_B": 1, "atoms": [{"atom": "H251", "bonds_angstrom": {"O50": 0.968}, "iao_charge": 0.35}, {"atom": "Zr2", "bonds_angstrom": {"O48": 1.99, "O247": 2.018, "O226": 2.14, "O221": 2.192, "O50": 2.327}, "iao_charge": 1.38, "iao_charge_in_the_clean_stack": 1.62}, {"atom": "Zr15", "bonds_angstrom": {"O179": 1.992, "O103": 2.004, "O44": 2.022, "O221": 2.105, "O226": 2.183, "O66": 2.618}, "iao_charge": 1.62, "iao_charge_in_the_clean_stack": 1.63}, {"atom": "O50", "bonds_angstrom": {"H251": 0.968, "Zr17": 2.236, "Zr2": 2.327, "Zr12": 2.357}, "bond_angles_degrees": [89.4, 92.9, 97.8, 99.8, 130.3, 130.4], "iao_charge": -0.78, "iao_charge_in_the_clean_stack": -0.82}, {"atom": "Zr17", "bonds_angstrom": {"O197": 1.943, "O201": 1.959, "O85": 2.077, "O81": 2.208, "O50": 2.236}, "iao_charge": 1.71, "iao_charge_in_the_clean_stack": 1.7}, {"atom": "O93", "bonds_angstrom": {"Zr23": 2.05, "Zr27": 2.137, "Zr12": 2.156}, "bond_angles_degrees": [108.8, 112.8, 127.7], "iao_charge": -0.8, "iao_charge_in_the_clean_stack": -0.81}, {"atom": "Zr36", "bonds_angstrom": {"O47": 2.061, "O89": 2.08, "O51": 2.081, "O175": 2.114, "O184": 2.117, "O75": 2.219}, "iao_charge": 1.62, "iao_charge_in_the_clean_stack": 1.62}, {"atom": "O237", "bonds_angstrom": {"Zr29": 2.112, "Zr14": 2.264, "Zr9": 2.28}, "bond_angles_degrees": [99.4, 104.9, 133.9], "iao_charge": -0.87, "iao_charge_in_the_clean_stack": -0.89}], "new_bonds_angstrom": {"Zr9–O237": 2.28, "Zr12–O50": 2.36, "Zr22–O53": 2.34, "O50–H251": 0.97, "O115–Al126": 2.25}, "broken_bonds_angstrom": {"Zr15–O50": 3.64, "Zr17–O93": 3.15, "Zr36–O237": 2.97, "Zr40–O50": 3.79, "O86–Al161": 2.72, "O88–Al124": 2.31, "O96–Al146": 2.6}, "largest_move_of_a_host_atom_angstrom": {"within 5 Å": 1.61, "beyond": 0.49}, "hirshfeld_spins": {"Zr2": 0.56, "Zr8": 0.17}, "hyperfine_couplings_MHz": [{"atom": "Zr2", "isotope": "Zr-91", "isotropic": -331.5, "principal_values": [-348.4, -331.8, -314.1]}, {"atom": "Zr8", "isotope": "Zr-91", "isotropic": -17.3, "principal_values": [-32.2, -12.1, -7.5]}, {"atom": "O82", "isotope": "O-17", "isotropic": -16.9, "principal_values": [-24.8, -13.0, -12.9]}, {"atom": "O226", "isotope": "O-17", "isotropic": -15.3, "principal_values": [-21.6, -12.4, -11.9]}], "localised_orbitals": [{"eV": 3.11, "spin": "up", "filling": 1.0, "share_on_the_near_atoms": 0.67, "largest_shares": {"Zr2": 0.49, "Zr8": 0.12}}], "included_correction_for_periodic_images_eV": 0.15}, {"charge": "+1", "net_spin_moment_mu_B": 0, "atoms": [{"atom": "H251", "bonds_angstrom": {"Zr2": 1.983, "Zr17": 2.067}, "bond_angles_degrees": [117.5], "iao_charge": -0.27}, {"atom": "Zr4", "bonds_angstrom": {"O77": 2.045, "O41": 2.119, "O54": 2.126, "O250": 2.127, "O114": 2.184, "O246": 2.265, "O234": 2.52}, "iao_charge": 1.61, "iao_charge_in_the_clean_stack": 1.61}, {"atom": "O53", "bonds_angstrom": {"Zr27": 2.008, "Zr12": 2.04}, "bond_angles_degrees": [121.1], "iao_charge": -0.79, "iao_charge_in_the_clean_stack": -0.8}, {"atom": "Zr7", "bonds_angstrom": {"O249": 2.041, "O102": 2.044, "O84": 2.067, "O207": 2.123, "O109": 2.185, "O193": 2.238, "O114": 2.725}, "iao_charge": 1.56, "iao_charge_in_the_clean_stack": 1.57}, {"atom": "O52", "bonds_angstrom": {"Zr9": 2.094, "Zr5": 2.108, "Zr16": 2.35, "Zr36": 2.38}, "bond_angles_degrees": [93.5, 98.4, 103.3, 104.9, 122.4, 136.6], "iao_charge": -0.81, "iao_charge_in_the_clean_stack": -0.8}, {"atom": "Zr16", "bonds_angstrom": {"O175": 1.976, "O70": 2.059, "O84": 2.094, "O72": 2.148, "O59": 2.199, "O52": 2.35}, "iao_charge": 1.62, "iao_charge_in_the_clean_stack": 1.61}, {"atom": "O99", "bonds_angstrom": {"Zr21": 2.079, "Zr19": 2.083, "Zr31": 2.43}, "bond_angles_degrees": [89.9, 118.5, 127.4], "iao_charge": -0.83, "iao_charge_in_the_clean_stack": -0.84}, {"atom": "Zr20", "bonds_angstrom": {"O61": 2.006, "O43": 2.075, "O92": 2.089, "O229": 2.148, "O75": 2.186, "O199": 2.359}, "iao_charge": 1.6, "iao_charge_in_the_clean_stack": 1.6}], "new_bonds_angstrom": {"Zr2–H251": 1.98, "Zr4–O234": 2.52, "Zr17–H251": 2.07, "Zr19–O215": 2.26, "Zr31–O99": 2.43, "Zr36–O52": 2.38}, "broken_bonds_angstrom": {"Zr4–O53": 2.9, "Zr7–O52": 3.52, "Zr16–O99": 2.9, "Zr20–O194": 2.84, "Zr33–O215": 2.84, "Zr36–O184": 3.2}, "largest_move_of_a_host_atom_angstrom": {"within 5 Å": 0.45, "beyond": 0.78}, "included_correction_for_periodic_images_eV": 0.02}, {"charge": "0", "net_spin_moment_mu_B": 1, "atoms": [{"atom": "H251", "bonds_angstrom": {"Zr17": 2.07, "Zr2": 2.072, "Zr12": 2.271}, "bond_angles_degrees": [97.9, 104.7, 113.7], "iao_charge": -0.27}, {"atom": "Zr2", "bonds_angstrom": {"O48": 2.024, "H251": 2.072, "O221": 2.151, "O226": 2.152, "O247": 2.184, "O50": 2.195}, "iao_charge": 1.4, "iao_charge_in_the_clean_stack": 1.62}, {"atom": "Zr17", "bonds_angstrom": {"H251": 2.07, "O50": 2.075, "O197": 2.127, "O201": 2.175, "O85": 2.214, "O93": 2.341, "O81": 2.394}, "iao_charge": 1.5, "iao_charge_in_the_clean_stack": 1.7}], "new_bonds_angstrom": {"Zr2–H251": 2.07, "Zr12–H251": 2.27, "Zr17–H251": 2.07}, "largest_move_of_a_host_atom_angstrom": {"within 5 Å": 0.16, "beyond": 0.08}, "hirshfeld_spins": {"Zr2": 0.36, "Zr17": 0.28, "Zr12": 0.06}, "hyperfine_couplings_MHz": [{"atom": "Zr17", "isotope": "Zr-91", "isotropic": 34.8, "principal_values": [15.7, 38.7, 50.0]}, {"atom": "H251", "isotope": "H-1", "isotropic": -34.4, "principal_values": [-43.5, -38.5, -21.2]}, {"atom": "Zr2", "isotope": "Zr-91", "isotropic": -16.1, "principal_values": [-34.0, -13.4, -0.7]}, {"atom": "O100", "isotope": "O-17", "isotropic": -27.1, "principal_values": [-33.6, -23.8, -23.7]}], "localised_orbitals": [{"eV": 3.86, "spin": "up", "filling": 1.0, "share_on_the_near_atoms": 0.83, "largest_shares": {"Zr2": 0.28, "Zr17": 0.21, "H251": 0.11, "O50": 0.04}}], "included_correction_for_periodic_images_eV": 0.0}, {"charge": "−1", "net_spin_moment_mu_B": 0, "atoms": [{"atom": "H251", "bonds_angstrom": {"Zr2": 1.881, "Zr17": 1.933}, "bond_angles_degrees": [114.3], "iao_charge": -0.21}], "new_bonds_angstrom": {"Zr2–H251": 1.88, "Zr17–H251": 1.93}, "largest_move_of_a_host_atom_angstrom": {"within 5 Å": 0.28, "beyond": 0.1}, "localised_orbitals": [{"eV": 3.79, "spin": "both", "filling": 1.0, "share_on_the_near_atoms": 0.88, "largest_shares": {"Zr12": 0.21, "Zr2": 0.18, "Zr17": 0.16, "H251": 0.13}}], "included_correction_for_periodic_images_eV": 0.06}], "hydrogen's_vibrations_in_r²SCAN": {"charge": "+3", "stretches_with_only_that_bond's_atoms_moving_per_cm": [{"bond": "O50–H251", "length_angstrom": 0.971, "with_H": {"harmonic": 3653, "anharmonic_fundamental": 3474}, "with_D": {"harmonic": 2659, "anharmonic_fundamental": 2564}}], "harmonic_modes_of_its_H_with_all_other_atoms_held_per_cm": [716, 803, 3550], "their_zero_point_energy_eV": {"H": 0.314, "D": 0.222}}, "higher_forms_with_the_passivant": {"charge +3": {"HSE06": [{"eV_higher": 0.12, "net_spin_moment_mu_B": 0, "new_bonds_angstrom": {"Zr4–O234": 2.49, "Zr19–O215": 2.26, "Zr40–O111": 2.15, "O50–H251": 0.96, "O115–Al168": 2.08}, "broken_bonds_angstrom": {"Zr4–O53": 3.02, "Zr27–O93": 2.85, "Zr33–O215": 2.87, "Zr40–O50": 3.56, "Zr40–O226": 2.97}}], "r²SCAN": [{"eV_higher": 0.11, "net_spin_moment_mu_B": 0, "new_bonds_angstrom": {"Zr2–O82": 2.78, "Zr4–O234": 2.5, "Zr19–O215": 2.31, "Zr40–O111": 2.4, "O50–H251": 0.96, "O115–Al168": 2.09}, "broken_bonds_angstrom": {"Zr4–O53": 2.94, "Zr40–O50": 3.36}}, {"eV_higher": 0.17, "net_spin_moment_mu_B": 0, "new_bonds_angstrom": {"Zr8–O90": 2.55, "Zr9–O237": 2.19, "Zr12–H251": 2.27, "Zr17–O66": 2.2, "Zr22–O53": 2.4, "Zr40–O111": 2.67, "O50–H251": 1.03}, "broken_bonds_angstrom": {"Zr7–O114": 2.87, "Zr13–O66": 3.43, "Zr15–O50": 3.77, "Zr17–O93": 3.44, "Zr28–O90": 3.24, "Zr36–O237": 3.23, "Zr40–O50": 4.08, "O86–Al161": 2.66, "O88–Al124": 2.48}}, {"eV_higher": 0.21, "net_spin_moment_mu_B": 0, "new_bonds_angstrom": {"Zr2–O82": 2.72, "Zr4–O234": 2.51, "Zr19–O215": 2.32, "Zr40–O111": 2.38, "O50–H251": 0.96}, "broken_bonds_angstrom": {"Zr4–O53": 2.92, "Zr40–O50": 3.37}}, {"eV_higher": 0.76, "net_spin_moment_mu_B": 0, "new_bonds_angstrom": {"Zr2–O82": 2.74, "Zr4–O234": 2.44, "Zr19–O215": 2.24, "Zr31–O99": 2.36, "Zr36–O52": 2.33, "Zr40–O111": 2.67, "O48–H251": 0.97, "O115–Al168": 2.09}, "broken_bonds_angstrom": {"Zr4–O53": 3.05, "Zr7–O52": 3.52, "Zr16–O99": 2.96, "Zr20–O194": 2.95, "Zr27–O93": 2.84, "Zr33–O215": 2.87, "Zr36–O184": 3.26, "Zr40–O50": 3.37}}, {"eV_higher": 0.87, "net_spin_moment_mu_B": 0, "new_bonds_angstrom": {"Zr2–O82": 2.83, "Zr4–O234": 2.45, "Zr19–O215": 2.3, "Zr40–O111": 2.55, "O48–H251": 0.97, "O115–Al168": 2.08}, "broken_bonds_angstrom": {"Zr4–O53": 2.95, "Zr40–O50": 3.34}}, {"eV_higher": 1.2, "net_spin_moment_mu_B": 0, "new_bonds_angstrom": {"Zr2–O82": 2.77, "Zr4–O234": 2.47, "Zr19–O215": 2.25, "Zr31–O99": 2.37, "Zr36–O52": 2.32, "Zr40–O111": 2.65, "O100–H251": 0.98}, "broken_bonds_angstrom": {"Zr4–O53": 3.03, "Zr7–O52": 3.51, "Zr16–O99": 2.95, "Zr20–O194": 2.91, "Zr33–O215": 2.88, "Zr36–O184": 3.28, "Zr40–O50": 3.37}}]}, "charge +2": {"r²SCAN": [{"eV_higher": 0.11, "net_spin_moment_mu_B": 1, "new_bonds_angstrom": {"Zr9–O237": 2.31, "Zr12–O50": 2.34, "Zr22–O53": 2.35, "O50–H251": 0.97}, "broken_bonds_angstrom": {"Zr15–O50": 3.64, "Zr17–O93": 3.1, "Zr36–O237": 2.9, "Zr40–O50": 3.79, "O86–Al161": 2.66, "O96–Al146": 2.41}}, {"eV_higher": 0.17, "net_spin_moment_mu_B": 1, "new_bonds_angstrom": {"Zr2–O82": 2.36, "Zr9–O237": 2.23, "Zr12–O50": 2.29, "Zr22–O53": 2.47, "O50–H251": 1.02}, "broken_bonds_angstrom": {"Zr15–O50": 3.45, "Zr36–O237": 3.05, "Zr40–O50": 3.74, "O86–Al161": 2.65}}, {"eV_higher": 0.27, "net_spin_moment_mu_B": 1, "new_bonds_angstrom": {"Zr4–O234": 2.58, "Zr19–O215": 2.36, "O50–H251": 0.97}, "broken_bonds_angstrom": {"Zr4–O53": 2.84}}, {"net_spin_moment_mu_B": 1, "new_bonds_angstrom": {"Zr2–O82": 2.75, "Zr2–H251": 2.36, "Zr4–O234": 2.51, "Zr19–O215": 2.29, "Zr31–O99": 2.38, "Zr36–O52": 2.33, "O50–H251": 0.98}, "broken_bonds_angstrom": {"Zr2–O50": 3.08, "Zr4–O53": 2.95, "Zr7–O52": 3.52, "Zr16–O99": 2.91, "Zr20–O194": 2.87, "Zr36–O184": 3.25}}, {"eV_higher": 0.82, "net_spin_moment_mu_B": 1, "new_bonds_angstrom": {"Zr4–O234": 2.47, "Zr19–O215": 2.26, "Zr31–O99": 2.39, "Zr36–O52": 2.36, "O100–H251": 1.04}, "broken_bonds_angstrom": {"Zr4–O53": 2.96, "Zr7–O52": 3.51, "Zr16–O99": 2.92, "Zr20–O194": 2.86, "Zr36–O184": 3.23, "Zr40–O50": 3.05}}]}, "charge +1": {"r²SCAN": [{"eV_higher": 0.05, "net_spin_moment_mu_B": 0, "new_bonds_angstrom": {"Zr2–H251": 2.06, "Zr17–H251": 2.14}}, {"eV_higher": 1.91, "net_spin_moment_mu_B": 0, "new_bonds_angstrom": {"O48–H251": 0.97}}, {"eV_higher": 2.11, "net_spin_moment_mu_B": 0, "new_bonds_angstrom": {"O50–H251": 0.98}}, {"eV_higher": 2.55, "net_spin_moment_mu_B": 0, "new_bonds_angstrom": {"Zr22–O53": 2.55, "O64–H251": 0.99}}, {"eV_higher": 2.65, "net_spin_moment_mu_B": 0, "new_bonds_angstrom": {"Zr9–O237": 2.36, "Zr12–O50": 2.33, "Zr22–O53": 2.35, "O50–H251": 0.98}, "broken_bonds_angstrom": {"Zr15–O50": 3.59, "Zr17–O93": 3.13, "Zr40–O50": 3.73, "O86–Al161": 2.63, "O96–Al146": 2.4}}]}, "charge −1": {"HSE06": [{"eV_higher": 0.2, "net_spin_moment_mu_B": 0, "new_bonds_angstrom": {"Zr2–H251": 2.0, "Zr12–H251": 2.28, "Zr17–H251": 2.01}}], "r²SCAN": [{"eV_higher": 0.11, "net_spin_moment_mu_B": 0, "new_bonds_angstrom": {"Zr2–H251": 2.02, "Zr12–H251": 2.32, "Zr17–H251": 2.04}}]}}, "charges_tried_and_not_held_with_the_passivant": {"r²SCAN": {"+4": "the charge or a change of bonds went elsewhere in the stack"}}, "run_times": ["r²SCAN relaxation in our DFT code, 40 runs (249 to 251 atoms): 46 to 2,140 s each on 16 vCPUs (AMD EPYC, Intel Xeon, Intel Xeon 6975P-C).", "search of the defect's forms with the learned potential PET-MAD, 6 runs (249 to 251 atoms): 156 to 435 s each on 16 vCPUs (AMD EPYC, Intel Xeon).", "r²SCAN single point with a search for lower states in our DFT code, 7 runs (249 to 251 atoms): 138 to 630 s each on 16 vCPUs (AMD EPYC, Intel Xeon).", "r²SCAN rough single points on the proposed forms in our DFT code, 10 runs (249 to 251 atoms): 27 to 292 s each on 16 vCPUs (AMD EPYC, Intel Xeon, Intel Xeon 6975P-C).", "relaxations with a learned potential, and not DFT, 23 runs (249 to 251 atoms): 5 to 22 s each on one shared H100.", "HSE06 relaxation in our DFT code, 4 runs (249 to 250 atoms): 357 to 3,958 s each on 16 vCPUs (AMD EPYC, Intel Xeon).", "HSE06 single point with a search for lower states in our DFT code, 4 runs (249 to 250 atoms): 613 to 3,013 s each on 32 vCPUs (AMD EPYC, Intel Xeon).", "HSE06 relaxation in our DFT code, 14 runs (249 to 251 atoms): 17 to 48 s each on one H100.", "HISS single point with a search for lower states in our DFT code, 8 runs (249 to 250 atoms): 54 to 114 s each on one H100.", "HISS single point with a search for lower states in our DFT code (250 atoms): 638 s on 32 vCPUs (AMD EPYC).", "TASK single point with a search for lower states in our DFT code, 4 runs (249 to 250 atoms): 159 to 1,135 s each on 16 vCPUs (AMD EPYC, Intel Xeon).", "r²SCAN relaxation in our DFT code, 44 runs (250 to 251 atoms): 11 to 39 s each on one H100.", "r²SCAN single point with a search for lower states in our DFT code, 6 runs (250 atoms): 12 to 24 s each on one H100.", "HSE06 single point with a search for lower states in our DFT code, 8 runs (250 to 251 atoms): 38 to 55 s each on one H100.", "TASK single point with a search for lower states in our DFT code, 5 runs (250 atoms): 14 to 28 s each on one H100.", "r²SCAN displacements of hydrogen in our DFT code (250 atoms): 628 s on 16 vCPUs (AMD EPYC 9755)."]}